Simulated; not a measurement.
{"formula": "K4Nb2S11", "space_group": "Pca2_1", "property": "relaxed structure and ground state", "method": {"name": "BLYP", "program": "dft", "in_general": "The crystal is relaxed with density functional theory in a plane-wave PAW code, using BLYP, a GGA functional, with spin. DFT starts from a learned potential's guess (PET-MAD or PET-OMat) where that lies near the starting structure, and from the starting structure too where the guess goes far. A few collinear magnetic orders are tried wherever a moment survives, and the relaxation keeps the starting symmetry unless such an order lowers it. All this is at 0 K, for perfectly ordered crystals, without zero-point energy, spin–orbit coupling, a Hubbard U or long-range dispersion forces."}, "values": {"volume_Å3_per_atom": 30.07, "density_g_per_cm3": 2.26, "formation_energy_eV_per_atom": -0.985, "band_gap_eV": 1.44, "least_direct_gap_eV": 1.44, "magnetic_order": "none"}, "structure": {"cell": {"a": 13.912, "b": 7.712, "c": 19.057}, "sites": [["K", "4a", 0.0372, 0.2364, 0], ["K", "4a", 0.1002, 0.1915, 0.2884], ["K", "4a", 0.2207, 0.7805, 0.1424], ["K", "4a", 0.2228, 0.6952, 0.8888], ["Nb", "4a", 0.0467, 0.2631, 0.736], ["Nb", "4a", 0.1141, 0.1899, 0.5537], ["S", "4a", 0.0139, 0.4677, 0.636], ["S", "4a", 0.008, 0.0375, 0.6432], ["S", "4a", 0.0432, 0.7573, 0.9952], ["S", "4a", 0.0721, 0.3802, 0.4479], ["S", "4a", 0.0962, 0.7436, 0.2927], ["S", "4a", 0.0862, 0.5778, 0.7229], ["S", "4a", 0.1416, 0.0237, 0.7911], ["S", "4a", 0.1593, 0.2646, 0.843], ["S", "4a", 0.1747, 0.9541, 0.4984], ["S", "4a", 0.2436, 0.3828, 0.0708], ["S", "4a", 0.2288, 0.2157, 0.6569]], "relaxed_in": "BLYP", "starting_structure": "a measured one from the Crystallography Open Database", "before_relaxation": {"space_group": "Pca2_1", "cell": {"a": 13.107, "b": 7.471, "c": 17.966}, "sites": [["K", "4a", 0.0452, 0.2098, 0], ["K", "4a", 0.0868, 0.179, 0.2975], ["K", "4a", 0.2196, 0.805, 0.1467], ["K", "4a", 0.2297, 0.6535, 0.8939], ["Nb", "4a", 0.0589, 0.259, 0.7413], ["Nb", "4a", 0.1165, 0.2082, 0.5527], ["S", "4a", 0.0139, 0.4718, 0.6401], ["S", "4a", 0.019, 0.0261, 0.6455], ["S", "4a", 0.0513, 0.7569, 0.9962], ["S", "4a", 0.0571, 0.4064, 0.4484], ["S", "4a", 0.084, 0.744, 0.3036], ["S", "4a", 0.0963, 0.5806, 0.7279], ["S", "4a", 0.1587, 0.0143, 0.7973], ["S", "4a", 0.179, 0.2597, 0.8488], ["S", "4a", 0.1853, 0.9848, 0.4884], ["S", "4a", 0.2408, 0.4174, 0.0695], ["S", "4a", 0.2427, 0.2385, 0.656]]}}, "measured": ["Measured at 293 K: a = 13.107 Å, b = 7.471 Å and c = 17.966 Å (European Journal of Solid State and Inorganic Chemistry 33, 527, 1996; COD 4030817). The relaxed volume is 16.2% larger. In the measured cell, the relaxed fractional coordinates put the farthest atom 0.35 Å from its measured place. One K atom's nearest neighbours in the measured crystal include S at 3.12 Å, and in the relaxed one those two lie 3.55 Å apart."], "notes_on_the_results": {"notes": ["Relaxed K₄Nb₂S₁₁: space group Pca2_1, 68 atoms in the primitive cell, 30.07 Å³ per atom, 2.26 g/cm³", "Neighbours: K1 and K4 have 7 S at 3.14 to 3.91 Å [more S from 4.02 Å]. K2 has 8 S at 3.38 to 3.82 Å [2 more S at 4.23 to 4.26 Å]. K3 has 9 S at 3.36 to 3.90 Å [1 more S at 4.26 Å]. Nb1 and Nb2 have 7 S (6 at 2.26 to 2.57 and 1 at 2.97 to 3.00 Å) [distorted NbS₇ pentagonal bipyramid]. S1 and S11 have 1 S at 2.12 Å, 2 Nb (1 at 2.52 to 2.54 and 1 at 2.97 to 3.00 Å) and 2 K at 3.44 to 3.79 Å. S2 has 2 Nb at 2.54 Å (92° apart) and 3 K (1 at 3.48, 1 at 3.51 and 1 at 3.61 Å). S3 has 1 S at 2.12 Å, 1 Nb at 2.49 Å (S–S–Nb 67°) and 3 K (1 at 3.25, 1 at 3.70 and 1 at 3.74 Å). S4 has 1 S at 2.12 Å, 1 Nb at 2.56 Å (S–S–Nb 63°) and 3 K (1 at 3.39, 1 at 3.47 and 1 at 3.91 Å). S5 and S9 have 1 Nb at 2.26 Å and 3 K at 3.14 to 3.46 Å. S6 and S8 have 1 S at 2.12 Å, 1 Nb at 2.50 to 2.57 Å (S–S–Nb 64 to 65°) and 3 K at 3.38 to 3.80 Å. S7 has 1 S at 2.12 Å, 1 Nb at 2.50 Å (S–S–Nb 67°) and 4 K (1 at 3.34 and 3 at 3.75 to 3.90 Å). S10 has 1 S at 2.12 Å, 1 Nb at 2.50 Å (S–S–Nb 66°) and 2 K at 3.37 Å. The shortest Nb–Nb distance is 3.64 Å.", "Formation energy: −0.985 eV per atom, from bcc K (space group Im-3m), bcc Nb (space group Im-3m) and orthorhombic S₈ (space group Fddd).", "Magnetism: no moments survive from a start with parallel spins.", "Band gap (BLYP): 1.44 eV, direct, at a point near k = (0.33, 0.5, 0). The valence bands are as high at the zone-boundary point k = (0, 0.5, 0), to within 0.01 eV. Here k is in the reciprocal axes of the conventional cell."]}, "run_times": {"this_calculation": ["The learned potential PET-MAD, first guess at the structure, which DFT may not use (68 atoms): 13 s on 4 vCPUs (Intel Xeon).", "BLYP single point, 2 runs (68 atoms): 36 s (6 k-points, spin-polarised) and 45 s (24 k-points) on 16 vCPUs (AMD EPYC).", "BLYP relaxation (68 atoms, 6 k-points, 9 steps): 42 s on 16 vCPUs (AMD EPYC).", "BLYP single point with band energies, 2 runs (68 atoms, 6 k-points): 2.1 min (bands at 31 k-points) and 2.2 min (bands at 44 k-points) on 16 vCPUs (Intel Xeon).", "Together these used 1.7 vCPU-hours."]}}